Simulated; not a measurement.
{"formula": "In(O2)F4", "space_group": "C2/m", "property": "band gap", "method": {"name": "HSE06, without phonons or spin–orbit coupling", "program": "dft", "known_error": "We have no test on such magnets, and in our tests on 44 magnetic insulators of 3d metals HSE06 missed the measured gap by 0.7 eV on average."}, "notes": ["Whether the gap is direct is judged in the zone of the magnetic cell, which is twice as large as the crystal's primitive cell and folds its bands.", "HSE06 with spin–orbit coupling isn't set up here for magnets.", "Spin–orbit coupling, which is left out, may change this gap.", "The remaining notes are on the crystal's structure and ground state.", "r²SCAN+rVV10 can choose the wrong magnetic order, or give one to a crystal that really has none."], "values": {"band_gap_eV": 2.34, "gap_type": "indirect", "least_direct_gap_eV": 2.5, "band_gap_with_spin_orbit_eV": null, "sizes_of_the_largest_moments_within_atomic_spheres_μB": {"O": 0.28}}, "structure": {"cell": {"a": 5.19, "b": 5.147, "c": 6.325, "beta": 96.58}, "sites": [["In", "2a", 0, 0, 0], ["O", "4h", 0, 0.3892, 0.5], ["F", "8j", 0.2184, 0.252, 0.8072]], "relaxed_in": "r²SCAN+rVV10", "starting_structure": "a calculated one from the Alexandria database"}, "ground_state": {"method": "r²SCAN+rVV10", "program": "dft", "energy_above_hull_meV_per_atom": 38, "band_gap_eV": 1.15, "magnetic_order": "antiferromagnetic"}, "notes_on_the_results": {"notes": ["The remaining notes are on the crystal's structure and ground state.", "The crystal's relaxation began in space group P-1 with 7 atoms in the primitive cell, and ended within 0.03 Å of the higher symmetry of space group C2/m."]}, "run_times": {"this_property": ["HSE06 single point with band energies (14 atoms, 40 k-points, bands at 6 k-points, spin-polarised): 32 s on 16 vCPUs (AMD EPYC)."]}}